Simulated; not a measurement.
{"formula": "Ca2Zn5Al", "space_group": "Cmcm", "property": "Bader charges", "method": {"name": "r²SCAN, with Bader's analysis of the density", "program": "our DFT code", "known_error": "In our tests on over 100 crystals, our DFT code's and VASP's mean charges of an element differed by 0.01 e in the median, and by about 0.3 e at most, in perchlorates, where our DFT code's match a calculation with all the electrons."}, "notes": ["Sites are numbered by element in the order of the structure's list, and are given only where an element's atoms differ by 0.05 e or more.", "A Bader charge is not an oxidation state: in a salt it's usually smaller, and in an alloy it also counts how the atoms share the space.", "Our own script averages the atoms' charges, and gives any maximum of the density on a bond between two like atoms of a non-metal or metalloid to those atoms.", "Electrons between the atoms, as in an electride, count as an atom's unless the density has a maximum there."], "structure": {"cell": {"a": 4.382, "b": 15.987, "c": 9.033}, "sites": [["Ca", "4a", 0, 0, 0], ["Ca", "4c", 0, 0.2039, 0.25], ["Zn", "4c", 0, 0.3992, 0.25], ["Zn", "8f", 0, 0.1843, 0.6095], ["Zn", "8f", 0, 0.3475, 0.518], ["Al", "4c", 0, 0.5598, 0.25]], "relaxed_in": "r²SCAN", "starting_structure": "a calculated one from the Alexandria database"}, "values": {"mean_charges_e": {"Ca": 1.36, "Zn": -0.54, "Al": -0.03}, "charges_of_unlike_sites_e": {"Zn1": -0.47, "Zn2": -0.38, "Zn3": -0.73}, "mean_basin_volumes_Å3": {"Ca": 14.4, "Zn": 20.9, "Al": 24.8}}, "ground_state": {"method": "r²SCAN", "program": "our DFT code", "energy_above_hull_meV_per_atom": 52, "magnetic_order": "none"}, "run_times": {"this_property": ["Our DFT code, r²SCAN single point with Bader charges (16 atoms, 270 k-points): 17 s on 16 vCPUs (AMD EPYC)."]}}